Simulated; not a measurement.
{"formula": "CsNpTeSe", "space_group": "R3m", "property": "Mössbauer parameters", "of": {"nucleus": "237Np"}, "method": {"name": "r²SCAN+rVV10", "program": "dft", "known_error": "In our tests its isomer shifts missed 6 measured ones by 6 mm/s on average, of a range of 92."}, "notes": ["The parameters are for atoms at rest. They are calculated with harder PAW data than usual. Velocities are for the γ ray of 59.54 keV. The coupling is eQVzz, for the ground level's tabulated quadrupole moment Q of +3886 mb (Stone, IAEA, INDC(NDS)-0833, 2021).", "The isomer shift is against NpAl₂, from the density at the nucleus by a straight line that is fitted to the measured shifts of 6 sites. So few sites, of which only one is in a metal, make the known error itself unsure. The one of Np(VI) was missed by 16 mm/s when it was left out of the fit. We haven't compared this nucleus's calculated couplings with measured ones.", "Spin–orbit coupling is left out, which can move the gradients at and beside Np and Te. In our tests it moved some heavy elements' by next to nothing, and Bi's in Bi₂Se₃ by over half.", "The gradients are those of the magnetic state, whose order, uneven filling of the orbitals or slight distortion can give a site a gradient or an asymmetry that the structure's symmetry forbids.", "The remaining notes are on the crystal's structure and ground state.", "A partly filled 5f shell has several states in r²SCAN, and a calculation can end in one that is up to 0.1 eV per atom above the lowest, with another gap and another ranking of the magnetic orders.", "The ground state's moments on neptunium are the spins alone, without the orbital moments that spin–orbit coupling brings. The real moments on neptunium, and their order, may be quite different, or they may vanish.", "r²SCAN puts the filled 5f levels of neptunium too high and the empty ones too low, so the real gap may be much wider than r²SCAN's.", "With spin–orbit coupling a gap in r²SCAN+rVV10 is usually too narrow, so it needn't be nearer the real one than the gap without.", "r²SCAN+rVV10 can choose the wrong magnetic order, or give one to a crystal that really has none."], "values": {"sites": {"Np": {"isomer_shift_mm_per_s": 25, "quadrupole_coupling_mm_per_s": null}}}, "structure": {"cell": {"a": 4.458, "c": 26.112}, "sites": [["Cs", "3a", 0, 0, 0], ["Np", "3a", 0, 0, 0.1596], ["Te", "3a", 0, 0, 0.5633], ["Se", "3a", 0, 0, 0.7684]], "relaxed_in": "r²SCAN+rVV10", "starting_structure": "a calculated one from the Alexandria database"}, "ground_state": {"method": "r²SCAN+rVV10", "program": "dft", "energy_above_hull_meV_per_atom": 7, "magnetic_order": "antiferromagnetic"}, "notes_on_the_results": {"notes": ["At Np the calculation gives a quadrupole coupling eQVzz of +18.22 to +18.86 mm/s, from Vzz = +9.31 to +9.64 along c and η = 0.02 to 0.21, with Vzz in 10²¹ V/m².", "No quadrupole coupling is given as a value, since the f shell may be partly filled, and this calculation can't be relied on for which of its orbitals are filled.", "No hyperfine field is given, since at Np it usually comes mostly from the 5f electrons' orbital moment, which needs spin–orbit coupling."]}, "run_times": {"this_property": ["r²SCAN+rVV10 single point with electric field gradients, with its SCF unconverged, 2 runs (16 atoms, 80 k-points, spin-polarised, 800 eV cutoff): 41 to 60 min each on 16 vCPUs (Intel Xeon).", "r²SCAN+rVV10 single point with electric field gradients (16 atoms, 80 k-points, spin-polarised, 800 eV cutoff): 46 min on 32 vCPUs (Intel Xeon).", "Together these used 51 vCPU-hours."]}}